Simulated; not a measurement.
{"title": "Sn (second layer) + Si (top layer) → Sn (top layer) + Si (second layer), on H-covered Si(001)-2×1, strained by −1.5% in its plane", "sort": "direct exchange between the top two layers", "process": "epitaxy on Si from the vapour, or its doping, pretreatment or contamination", "equation": "Sn (second layer) + Si (top layer) → Sn (top layer) + Si (second layer)", "surface": "H-covered Si(001)-2×1, strained by −1.5% in its plane: rows of dimers, eight to a cell. Each dangling bond bears H.", "series": [{"series": "direct exchange between the top two layers, as the dopant changes (crystal: Si; face: (001)-2×1; cover: H; strain: strained by −1.5% in its plane)", "what_changes": "the dopant", "here": "Sn"}, {"series": "direct exchange between the top two layers, as the strain changes (dopant: Sn; crystal: Si; face: (001)-2×1; cover: H)", "what_changes": "the strain", "here": "strained by −1.5% in its plane"}, {"series": "direct exchange between the top two layers, as the cover changes (dopant: Sn; crystal: Si; face: (001)-2×1; strain: strained by −1.5% in its plane)", "what_changes": "the cover", "here": "H"}], "method": {"slab": "The slab has 7 atomic layers, and was built, before its strain, at the bulk's r²SCAN+rVV10 lattice constants. Its lowest two layers are held, as is the underside's ending of H. The top's reconstruction and cover were chosen, and weren't tested against others. For this record DFT relaxed all but the 64 held atoms of the slab's 160 (SnSi₁₁₁H₄₈), in a periodic cell of 15.14 by 15.14 Å at 90° (2.29 nm²) that is 25 Å high.", "dft": "Plane-wave PAW DFT in our DFT code, with a cutoff of 510 eV (around which the plane waves fade out), the single k-point (0.25, 0.25), Gaussian smearing of 0.02 eV and a dipole correction. Structures were converged on r²SCAN+rVV10's own forces, to 0.03 eV/Å unless a doubt says otherwise, by our optimiser, in which a learned potential only chooses the next point. Each energy is then a single point with a search for lower electronic states, magnetic ones included. The values in HSE06-D3(BJ), rev-vdW-DF2 and RPBE are such single points on r²SCAN+rVV10's structures, and not those methods' own minima or saddles. RPBE has no dispersion term, so can put a state that dispersion binds, as it does a large adsorbed molecule, far too high.", "search": "Paths were searched with the potential PET-MAD (PET-MAD-S 1.6, learned from r²SCAN without spin), with D3(BJ) added. It relaxed 32 chains of images to 2 given ends, and found 29 paths, repeats included. 2 of the lowest paths were then tried in DFT. The record gives one that runs downhill from the gas if there is one, and otherwise the lowest, preferring those without side reactions. Each saddle has a negative curvature in DFT, and was followed down on both sides. A lower path, or another reaction altogether, may exist.", "clusters": "A value “on a cluster” is the slab's in HSE06-D3(BJ), plus the named method's less HSE06-D3(BJ)'s on H30Si25Sn, which is cut from each structure around the reacting atoms, with H on its 24 cut bonds. A gas is its own cluster. Those runs are our DFT code's, all-electron and scalar-relativistic, with the functionals in x2c-TZVPPall with added diffuse functions, and with no counterpoise correction. Whatever the cluster leaves out, such as most of a molecule's binding by dispersion, stays the hybrid's. As a test of the cut, the change from r²SCAN+rVV10 to HSE06-D3(BJ) in the barrier differs by 0.07 eV between cluster and slab, or 2% of that value.", "zero_point_terms": "They are harmonic, from the vibrations of 10 atoms at and around the reacting bonds, with all the others held. Each is for r²SCAN+rVV10's own states, and needn't suit a method whose value is between others.", "warnings": "The optimiser's points go through the program's interface for dynamics, which can warn of a trajectory's energy whenever the search jumps to an unrelated structure. A real change of electronic state at a given structure shows against its single point, and is then listed as a doubt."}, "known_errors": ["This sort of step hasn't been checked against measurements. Where 17 of our saddles' energies from the gas were set against experiments, mostly for small molecules on silicon and metals, r²SCAN+rVV10 was off by 0.38 eV on average (70% of their mean size), and too low in 16. On the same structures the error was 0.30 eV (55%) in rev-vdW-DF2, 0.28 eV (51%) in RPBE.", "In 94 random steps of this kind, a second search with two to four times the tries found a path more than 0.1 eV lower, or one with no barrier, in 6, where barriers averaged 1.0 eV. Six slower ones hadn't ended, and neither search can find a mechanism that wasn't among its routes.", "On our structures, mostly of non-metals, VASP's single points repeated 133 of r²SCAN+rVV10's barriers to 0.008 eV on average (1% of their mean size), and 159 reaction energies to 0.012 eV (1%). A finer k-mesh moved such values by under 0.01 eV on average (under 1%), and by 0.17 eV at most.", "Energies are electronic ones, extrapolated to no smearing, with no zero-point, thermal or entropy terms and no spin–orbit coupling. They hold for this slab and coverage, and the slab's size wasn't varied for this case."], "reacting_bonds": {"site_and_mechanism": "the two bonded atoms swap places directly, with no adatom or vacancy to help"}, "outcome": "4 saddles were found on the path.", "values": [{"quantity": "barrier", "definition": "The energy of saddle 2 less that of the surface before the step. It's the path's largest rise from a minimum to a later saddle.", "eV": {"r²SCAN+rVV10": 3.03, "HSE06-D3(BJ)": 3.18, "rev-vdW-DF2": 2.59, "RPBE": 2.53, "ωB97M-V on a cluster": 3.37}, "agreement": "The slab's 3 methods with dispersion span 0.59 eV, or 19% of r²SCAN+rVV10's value.", "zero_point_term_to_add_eV": {"r²SCAN+rVV10": -0.08}}, {"quantity": "reverse barrier", "definition": "The energy of saddle 2 less that of the path's end. It's the largest such rise on the way back from the path's end.", "eV": {"r²SCAN+rVV10": 3.04, "HSE06-D3(BJ)": 3.19, "rev-vdW-DF2": 2.63, "RPBE": 2.59, "ωB97M-V on a cluster": 3.34}, "agreement": "The slab's 3 methods with dispersion span 0.56 eV, or 18% of r²SCAN+rVV10's value.", "zero_point_term_to_add_eV": {"r²SCAN+rVV10": -0.05}}, {"quantity": "reaction energy", "definition": "The energy of the path's end less that of the surface before the step. It's negative where the step releases energy. The product is the minimum in which this path ends, and may not be the lowest.", "eV": {"r²SCAN+rVV10": -0.02, "HSE06-D3(BJ)": -0.01, "rev-vdW-DF2": -0.04, "RPBE": -0.06, "ωB97M-V on a cluster": 0.04}, "agreement": "The slab's 3 methods with dispersion agree on the sign, and span 0.03 eV.", "zero_point_term_to_add_eV": {"r²SCAN+rVV10": -0.03}}], "rate_constants": {"about": "log₁₀ of rates in s⁻¹ over one saddle at one site, by harmonic transition-state theory. Each takes its method's energies, and r²SCAN+rVV10's quantum vibrations of the atoms that the zero-point terms cover, with those under 50 cm⁻¹ raised to that. The spread is that of the methods with dispersion. It isn't the whole error, since tunnelling, other paths, anharmonic motion and the other atoms' entropy are left out. None is given where a barrier is too low for the theory, or from a molecule that the method binds by under 3kT. They haven't been checked against measurements, and aren't rates of growth or etching.", "tables": [{"of": "From the surface before the step over saddle 2.", "rates": [{"celsius": 400, "log10_per_second": {"r²SCAN+rVV10": -8.4, "HSE06-D3(BJ)": -9.6, "rev-vdW-DF2": -5.2, "RPBE": -4.7, "ωB97M-V on a cluster": -11.0}, "spread_in_decades": 5.8}, {"celsius": 600, "log10_per_second": {"r²SCAN+rVV10": -3.3, "HSE06-D3(BJ)": -4.2, "rev-vdW-DF2": -0.8, "RPBE": -0.4, "ωB97M-V on a cluster": -5.3}, "spread_in_decades": 4.5}, {"celsius": 800, "log10_per_second": {"r²SCAN+rVV10": -0.1, "HSE06-D3(BJ)": -0.8, "rev-vdW-DF2": 2.0, "RPBE": 2.3, "ωB97M-V on a cluster": -1.7}, "spread_in_decades": 3.7}, {"celsius": 1000, "log10_per_second": {"r²SCAN+rVV10": 2.1, "HSE06-D3(BJ)": 1.5, "rev-vdW-DF2": 3.9, "RPBE": 4.1, "ωB97M-V on a cluster": 0.8}, "spread_in_decades": 3.1}]}, {"of": "Backwards from the path's end over saddle 2.", "rates": [{"celsius": 400, "log10_per_second": {"r²SCAN+rVV10": -8.9, "HSE06-D3(BJ)": -10.0, "rev-vdW-DF2": -5.8, "RPBE": -5.5, "ωB97M-V on a cluster": -11.1}, "spread_in_decades": 5.3}, {"celsius": 600, "log10_per_second": {"r²SCAN+rVV10": -3.7, "HSE06-D3(BJ)": -4.5, "rev-vdW-DF2": -1.3, "RPBE": -1.1, "ωB97M-V on a cluster": -5.4}, "spread_in_decades": 4.1}, {"celsius": 800, "log10_per_second": {"r²SCAN+rVV10": -0.4, "HSE06-D3(BJ)": -1.1, "rev-vdW-DF2": 1.5, "RPBE": 1.7, "ωB97M-V on a cluster": -1.8}, "spread_in_decades": 3.3}, {"celsius": 1000, "log10_per_second": {"r²SCAN+rVV10": 1.8, "HSE06-D3(BJ)": 1.3, "rev-vdW-DF2": 3.5, "RPBE": 3.6, "ωB97M-V on a cluster": 0.7}, "spread_in_decades": 2.8}]}]}, "notes": ["HSE06-D3(BJ)'s values, and those on a cluster that build on them, are less sure, since the program warned of saddle 2 (dispersion reference change)."], "states": {"about": "All of these are r²SCAN+rVV10's, unless a key names another method. An atom's number is its place in the cell, and a bonded neighbour is any atom within about 1.3 times the sum of the covalent radii, which at a saddle can be a mere contact. Energies count from the surface before the step, with any arriving gas far away. An imaginary wavenumber is from DFT's curvature along a direction that the optimiser's model gave, so its size is a lower limit. Stiff vibrations are the harmonic ones above 1300 cm⁻¹, of the atoms around the reacting bonds alone. Bader's charges are left out where their basins were doubtful, and on a slab with covalent bonds between like atoms, where their signs can mislead. Löwdin's are on another scale, and are too positive by the electrons that their orbitals miss, as their mean shows. A slab's gap and edges are those of the whole thin slab at its k-points, surface states and underside included, so they aren't the material's own. Those points omit Γ, so they can overstate even the slab's gap, and serve only to compare states. The dipole is the whole cell's, and is positive where its positive end is on top.", "in_order": [{"state": "the surface before the step", "is": "a minimum", "energy_eV": 0.0, "stiff_vibrations_per_cm": [2157, 2166, 2168], "bonded_neighbours_Å": {"Si11": "H159 1.49, Si27 2.33, Si12 2.39, Sn23 2.54", "Sn23": "Si11 2.54, Si7 2.54, Si38 2.54, Si39 2.57"}, "loewdin_charges_e": {"Si11": 0.11, "Sn23": 0.15, "mean of all atoms": 0.04}, "gap_eV": {"r²SCAN+rVV10": 1.89, "HSE06-D3(BJ)": 2.36}, "band_edges_from_the_vacuum_eV": {"r²SCAN+rVV10": {"highest_filled": -5.23, "lowest_empty": -3.34}, "HSE06-D3(BJ)": {"highest_filled": -5.48, "lowest_empty": -3.12}}, "dipole_e_Å": 0.25}, {"state": "the path's start", "is": "a minimum", "energy_eV": 0.0}, {"state": "saddle 1", "is": "a saddle", "energy_eV": 2.63, "imaginary_wavenumber_per_cm": 155, "stiff_vibrations_per_cm": [2028, 2115, 2178], "bonded_neighbours_Å": {"Si11": "H159 1.52, Si12 2.39, Sn23 2.89", "Sn23": "Si39 2.57, Si38 2.61, Si7 2.79, Si11 2.89, Si27 2.90"}, "loewdin_charges_e": {"Si11": 0.01, "Sn23": 0.13, "mean of all atoms": 0.04}, "gap_eV": {"r²SCAN+rVV10": 0.83, "HSE06-D3(BJ)": 1.22}, "dipole_e_Å": 0.15, "other_bonds_since_the_reactants": "Sn23–Si27 formed, and Si11–Si27 parted"}, {"state": "intermediate 1", "is": "a minimum", "energy_eV": 1.48, "other_bonds_since_the_reactants": "Si7–Si11 and Sn23–Si27 formed, and Si7–Sn23 and Si11–Si27 parted"}, {"state": "saddle 2", "is": "a saddle", "energy_eV": 3.03, "imaginary_wavenumber_per_cm": 45, "stiff_vibrations_per_cm": [2012, 2100, 2149], "bonded_neighbours_Å": {"Si11": "H159 1.52, Si7 2.38, Sn23 2.60", "Sn23": "Si11 2.60, Si27 2.63, Si12 2.74, Si39 2.75"}, "loewdin_charges_e": {"Si11": -0.17, "Sn23": 0.16, "mean of all atoms": 0.04}, "gap_eV": {"r²SCAN+rVV10": 0.39, "HSE06-D3(BJ)": 0.7}, "dipole_e_Å": -0.06, "other_bonds_since_the_reactants": "Si7–Si11, Si12–Sn23 and Sn23–Si27 formed, and Si7–Sn23, Si11–Si12, Si11–Si27 and Sn23–Si38 parted"}, {"state": "intermediate 2", "is": "a minimum", "energy_eV": 1.21, "other_bonds_since_the_reactants": "Si7–Si11, Si11–Si38, Si12–Sn23 and Sn23–Si27 formed, and Si7–Sn23, Si11–Si12, Si11–Si27 and Sn23–Si38 parted"}, {"state": "saddle 3", "is": "a saddle", "energy_eV": 1.85, "imaginary_wavenumber_per_cm": 180, "stiff_vibrations_per_cm": [2012, 2156, 2163], "bonded_neighbours_Å": {"Si11": "H159 1.51, Si7 2.33, Si38 2.36, Si39 2.68, Sn23 2.72", "Sn23": "Si27 2.61, Si12 2.62, Si11 2.72"}, "loewdin_charges_e": {"Si11": 0.04, "Sn23": 0.16, "mean of all atoms": 0.04}, "gap_eV": {"r²SCAN+rVV10": 0.69, "HSE06-D3(BJ)": 1.05}, "dipole_e_Å": 0.21, "other_bonds_since_the_reactants": "Si7–Si11, Si11–Si38, Si11–Si39, Si12–Sn23 and Sn23–Si27 formed, and Si7–Sn23, Si11–Si12, Si11–Si27, Sn23–Si38 and Sn23–Si39 parted"}, {"state": "intermediate 3", "is": "a minimum", "energy_eV": 0.65, "other_bonds_since_the_reactants": "Si7–Si11, Si11–Si38, Si11–Si39, Si12–Sn23, Sn23–Si27 and Sn23–H159 formed, and Si7–Sn23, Si11–Si12, Si11–Sn23, Si11–Si27, Sn23–Si38 and Sn23–Si39 parted"}, {"state": "saddle 4", "is": "a saddle", "energy_eV": 1.1, "imaginary_wavenumber_per_cm": 643, "stiff_vibrations_per_cm": [1696, 2150, 2158], "bonded_neighbours_Å": {"Si11": "Si39 2.33, Si7 2.34, Si38 2.36, Sn23 2.84", "Sn23": "H159 1.76, Si27 2.59, Si12 2.65, Si11 2.84"}, "loewdin_charges_e": {"Si11": 0.06, "Sn23": 0.12, "mean of all atoms": 0.04}, "gap_eV": {"r²SCAN+rVV10": 1.82, "HSE06-D3(BJ)": 2.22}, "dipole_e_Å": 0.22, "other_bonds_since_the_reactants": "Si7–Si11, Si11–Si38, Si11–Si39, Si12–Sn23, Sn23–Si27 and Sn23–H159 formed, and Si7–Sn23, Si11–Si12, Si11–Si27, Si11–H159, Sn23–Si38 and Sn23–Si39 parted"}, {"state": "the path's end", "is": "a minimum", "energy_eV": -0.02, "stiff_vibrations_per_cm": [1872, 2158, 2163], "bonded_neighbours_Å": {"Si11": "Si7 2.32, Si39 2.34, Si38 2.35, Sn23 2.55", "Sn23": "H159 1.71, Si27 2.55, Si11 2.55, Si12 2.62"}, "loewdin_charges_e": {"Si11": -0.03, "Sn23": 0.28, "mean of all atoms": 0.04}, "gap_eV": {"r²SCAN+rVV10": 1.88, "HSE06-D3(BJ)": 2.35}, "dipole_e_Å": 0.24, "other_bonds_since_the_reactants": "Si7–Si11, Si11–Si38, Si11–Si39, Si12–Sn23, Sn23–Si27 and Sn23–H159 formed, and Si7–Sn23, Si11–Si12, Si11–Si27, Si11–H159, Sn23–Si38 and Sn23–Si39 parted"}]}, "structures": {"about": "Positions in Å of the reacting groups and the atoms that hold them, with the vacuum along +z. The slab is periodic in its plane, so two bonded atoms may be printed a cell apart. The minima and saddles are r²SCAN+rVV10's.", "the path's start": "Si7 8.36 3.59 15.28; Si11 8.36 7.77 15.28; Si12 10.74 7.61 15.13; Sn23 7.57 5.68 14.08; Si27 7.70 9.50 13.87; Si38 5.54 5.68 12.54; Si39 9.49 5.68 12.37; H159 7.88 7.92 16.69", "saddle 1": "Si7 8.42 3.96 15.30; Si11 9.18 6.54 16.48; Si12 11.02 7.47 15.25; Sn23 7.69 6.33 14.02; Si27 7.63 9.22 13.78; Si38 5.60 5.73 12.58; Si39 9.55 5.74 12.35; H159 8.31 7.75 16.77", "saddle 2": "Si7 8.34 3.50 15.58; Si11 6.77 5.21 16.12; Si12 10.58 7.45 15.01; Sn23 7.97 6.82 14.47; Si27 7.60 9.32 13.75; Si38 5.61 5.75 12.49; Si39 9.44 5.73 12.41; H159 7.60 5.69 17.30", "saddle 3": "Si7 8.28 3.61 15.16; Si11 7.28 5.47 14.17; Si12 11.04 7.65 15.12; Sn23 8.45 7.53 15.49; Si27 7.74 9.42 13.86; Si38 5.64 5.60 12.48; Si39 9.39 5.84 12.57; H159 6.24 5.80 15.21", "saddle 4": "Si7 8.27 3.79 15.07; Si11 7.69 5.71 13.86; Si12 10.85 7.51 15.16; Sn23 8.27 7.81 15.69; Si27 7.62 9.50 13.84; Si38 5.70 5.69 12.61; Si39 9.48 5.70 12.36; H159 7.20 6.42 15.78", "the path's end": "Si7 8.26 3.73 15.09; Si11 7.64 5.60 13.85; Si12 10.86 7.57 15.16; Sn23 8.25 7.57 15.35; Si27 7.64 9.55 13.85; Si38 5.67 5.67 12.58; Si39 9.46 5.69 12.38; H159 7.59 7.58 16.94"}, "run_times": ["r²SCAN+rVV10 relaxation in our DFT code, with the learned potential PET-MAD choosing the steps, 4 runs (160 atoms): 58 to 87 s each on 16 vCPUs (AMD EPYC).", "r²SCAN+rVV10 single point in our DFT code, with a search for lower electronic states, 13 runs (160 atoms): 106 to 249 s each on 16 vCPUs (AMD EPYC, Intel Xeon).", "search for the step's paths with the learned potential PET-MAD and D3(BJ) (160 atoms): 9,905 s on 16 vCPUs (AMD EPYC).", "r²SCAN+rVV10 search for saddles and their ends in our DFT code, with the learned potential PET-MAD choosing the steps (160 atoms): 2,554 s on 16 vCPUs (AMD EPYC).", "rev-vdW-DF2 single point in our DFT code, with a search for lower electronic states (160 atoms): 127 s on 16 vCPUs (AMD EPYC).", "RPBE single point in our DFT code, with a search for lower electronic states (160 atoms): 70 s on 16 vCPUs (AMD EPYC).", "HSE06-D3(BJ) single point in our DFT code, with a search for lower electronic states (160 atoms): 26 s on one H200.", "rev-vdW-DF2 single points on 5 structures in our DFT code, with a search for lower electronic states (160 atoms): 523 s on 16 vCPUs (AMD EPYC).", "RPBE single points on 5 structures in our DFT code, with a search for lower electronic states (160 atoms): 469 s on 16 vCPUs (AMD EPYC).", "HSE06-D3(BJ) single points on 5 structures in our DFT code, with a search for lower electronic states (160 atoms): 115 s on one H200.", "r²SCAN+rVV10 force constants by finite differences in our DFT code, 6 runs (160 atoms): 573 to 1,142 s each on 16 vCPUs (AMD EPYC).", "single points of a molecule or a capped cluster in HSE06-D3(BJ), ωB97M-V, r²SCAN+rVV10, in a triple-zeta basis, in our DFT code, 6 runs (56 atoms): 149 to 372 s each on 16 vCPUs (AMD EPYC, Intel Xeon)."]}